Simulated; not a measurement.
{"material": "Ta(110) on Nb₂O₅(111) (B-type pentoxide structure)", "family": "metal films on ceramics with which they would react", "design": {"metal": "Ta(110)", "substrate": "Nb2O5(111)"}, "interface": "Ta(110) on Nb₂O₅(111) (B-type pentoxide structure)", "metal_structure": "bcc", "model": "A clean film on a clean face, at 0 K. It is strained to a common cell with at least six of its atoms to a layer, and never to a smaller one or a multiple of that, even where the two lattices match, so it usually meets the face at many different sites. The work of adhesion is the work to part them, or twice the metal's surface energy if that is less. The contact angle follows from it by the Young–Dupré equation.", "method": "r²SCAN+rVV10 with PAW at 450 eV, in the DFT code. The learned potential PET-MAD searched for the face's reconstruction and the film's placing, and DFT relaxed the lowest that it found, with the ceramic's lower half held and the film's outer layers rigid. There is no dipole correction. Each material's crystal and surface energy, and an insulator's band edges, were calculated once beforehand, and aren't among this design's timed runs.", "check_against_measurements": {"summary": "This method failed its check. On 45 pairs that would react, changes in the work of adhesion were 1.3 J/m² from those of liquid drops, mostly read at second hand, where 0.45 was allowed and predicting none gives 0.94. Under half of the large changes had the right sign. The drops' works were divided by 0.78, for temperature. A real drop lies on the products of its reaction, while this film lies on the unreacted crystal. The angle was not scored, and the height and any barrier are unchecked.", "properties": {}}, "warnings": ["A barrier below about 1 eV may be no barrier at all, since r²SCAN's Fermi level stops near its own conduction edge, which lies up to 0.8 eV below HSE06's.", "There is no Hubbard U, and no spin unless the metal is a magnet, so electrons that pass to the oxide's cations are poorly described."], "work_of_adhesion_J_per_m2": 2.85, "work_to_part_J_per_m2": 2.85, "work_to_part_before_sides_relax_J_per_m2": 7.02, "work_to_part_by_PET_MAD_J_per_m2": 2.38, "contact_angle_degrees": 90, "metal_surface_energy_J_per_m2": 2.86, "ceramic_surface_energy_mean_of_both_faces_J_per_m2": 0.99, "first_layer_above_highest_ceramic_atom_angstrom": 1.11, "first_layer_to_nearest_ceramic_atom": {"Ta–O": {"least_angstrom": 2.03, "mean_angstrom": 2.12}, "Ta–Nb": {"least_angstrom": 2.75, "mean_angstrom": 3.1}}, "in_the_top_angstrom_of_a_cell_of_the_bare_face": "5 O and 2 Nb", "area_angstrom2": 100.8, "film_principal_strains": [0.0433, -0.0324], "angle_as_laid_between_film_shortest_in_plane_bond_and_face_shortest_repeat_degrees": 37.8, "k_mesh": [4, 2, 1], "electron_barrier_with_HSE06_edges_eV": 0.31, "ceramic_HSE06_gap_on_its_mesh_eV": 4.18, "barrier_range_over_the_middle_atoms_eV": 0.94, "barrier_definition": "The bulk's HSE06 conduction edge, lined up on the electrostatic potential at the slab's middle atoms, less the slab's r²SCAN+rVV10 Fermi level. The range is the span of those atoms' line-ups. That span is between single sites of a thin, relaxed slab, and isn't the mean's error. In 173 test designs the innermost atoms alone moved the mean by at most about 0.25 eV.", "bulk_HSE06_and_r2SCAN_edges_seconds_on_16_CPUs": 34, "crystals": ["Nb₂O₅ is indexed in C2/c, with a = 12.775 Å, b = 4.868 Å, c = 5.549 Å, β = 105.1°, as DFT relaxed it. It started from the Crystallography Open Database's entry 1528678, which PET-MAD relaxed first."], "structure_relaxed_by_PET_MAD": {"cell_angstrom": [[-0.386, 7.371, 0.0], [-13.671, 0.0, 0.0], [0.0, 0.0, 28.657]], "elements": ["O", "O", "O", "O", "O", "O", "O", "O", "Nb", "Nb", "Nb", "Nb", "O", "O", "O", "O", "Nb", "Nb", "Nb", "Nb", "O", "O", "O", "O", "O", "O", "O", "O", "O", "O", "O", "O", "O", "O", "O", "O", "Nb", "Nb", "Nb", "Nb", "O", "O", "O", "O", "Nb", "Nb", "Nb", "Nb", "O", "O", "O", "O", "O", "O", "O", "O", "O", "O", "O", "O", "O", "O", "O", "O", "Nb", "Nb", "Nb", "Nb", "O", "O", "O", "O", "Nb", "Nb", "Nb", "Nb", "O", "O", "O", "O", "O", "O", "O", "O", "Ta", "Ta", "Ta", "Ta", "Ta", "Ta", "Ta", "Ta", "Ta", "Ta", "Ta", "Ta", "Ta", "Ta", "Ta", "Ta", "Ta", "Ta", "Ta", "Ta", "Ta", "Ta", "Ta", "Ta", "Ta", "Ta", "Ta", "Ta", "Ta", "Ta", "Ta", "Ta", "Ta", "Ta", "Ta", "Ta", "Ta", "Ta", "Ta", "Ta", "Ta", "Ta", "Ta", "Ta", "Ta", "Ta", "Ta", "Ta", "Ta", "Ta", "Ta", "Ta"], "positions_angstrom": [[-4.258, 1.034, 5.5], [-11.094, 1.034, 5.5], [-13.674, 7.089, 5.932], [-6.838, 7.089, 5.932], [-6.268, 2.934, 6.226], [-13.104, 2.934, 6.226], [-2.388, 2.813, 6.386], [-9.224, 2.813, 6.386], [-4.377, 2.632, 6.434], [-11.212, 2.632, 6.434], [-4.729, 6.618, 6.453], [-11.564, 6.618, 6.453], [-4.43, 4.895, 5.97], [-11.265, 4.895, 5.97], [-1.076, 5.018, 7.196], [-7.912, 5.018, 7.196], [-0.902, 3.211, 7.415], [-7.738, 3.211, 7.415], [-1.027, 6.946, 7.417], [-7.863, 6.946, 7.417], [-2.923, 7.046, 7.075], [-9.759, 7.046, 7.075], [-5.725, 6.429, 7.998], [-12.56, 6.429, 7.998], [-4.505, 2.026, 8.12], [-11.34, 2.026, 8.12], [-0.257, 1.318, 8.31], [-7.093, 1.318, 8.31], [-6.296, 3.811, 9.027], [-13.131, 3.811, 9.027], [-2.051, 3.158, 9.089], [-8.887, 3.158, 9.089], [-1.093, 6.174, 9.51], [-7.928, 6.174, 9.51], [-3.977, 5.498, 9.834], [-10.812, 5.498, 9.834], [-5.89, 5.501, 9.843], [-12.725, 5.501, 9.843], [-5.727, 1.869, 9.9], [-12.562, 1.869, 9.9], [-5.386, 0.139, 10.266], [-12.221, 0.139, 10.266], [-2.51, 0.739, 10.394], [-9.345, 0.739, 10.394], [-2.548, 6.376, 10.786], [-9.396, 6.344, 10.761], [-2.416, 2.661, 10.776], [-9.262, 2.701, 10.777], [-4.313, 2.673, 10.914], [-11.186, 2.743, 10.914], [-0.317, 2.231, 11.183], [-7.222, 2.099, 11.152], [-5.883, 4.992, 11.773], [-13.145, 5.037, 11.694], [-2.282, 4.484, 11.778], [-8.602, 4.393, 11.589], [-1.212, 6.922, 12.435], [-8.065, 6.794, 12.4], [-3.844, 6.726, 12.473], [-10.473, 6.019, 12.347], [-2.229, 1.95, 12.751], [-9.267, 2.09, 12.792], [-5.629, 1.113, 12.959], [-12.121, 0.565, 13.06], [-0.199, 1.522, 13.112], [-7.49, 1.222, 13.023], [-0.853, 5.08, 13.073], [-7.389, 4.859, 13.125], [-0.477, 3.381, 14.179], [-7.182, 3.175, 14.195], [-4.365, 3.182, 13.858], [-11.234, 4.152, 14.344], [-3.838, 1.223, 13.511], [-11.053, 2.191, 13.844], [-4.471, 5.102, 13.432], [-11.551, 6.358, 13.803], [-6.138, 5.998, 14.312], [-13.425, 5.86, 14.628], [-2.536, 5.158, 14.445], [-8.655, 5.136, 14.816], [-0.831, 0.962, 14.946], [-7.328, 0.51, 14.939], [-3.986, 7.324, 15.011], [-10.279, 7.677, 14.55], [-8.05, 9.543, 16.128], [-9.027, 6.71, 16.112], [-9.883, 3.797, 16.026], [-11.279, 8.276, 16.314], [-12.115, 5.231, 16.255], [-13.158, 2.334, 16.01], [-14.209, 6.936, 16.33], [-15.2, 4.087, 16.005], [-16.54, 8.677, 16.251], [-17.306, 5.714, 16.212], [-18.268, 3.017, 15.86], [-19.576, 7.555, 15.998], [-6.824, 4.813, 15.995], [-6.159, 2.512, 18.418], [-7.436, 7.057, 18.436], [-8.337, 4.228, 18.451], [-9.615, 8.787, 18.458], [-10.524, 5.909, 18.462], [-11.458, 3.056, 18.428], [-12.756, 7.546, 18.562], [-13.684, 4.695, 18.458], [-14.93, 9.252, 18.487], [-15.883, 6.409, 18.484], [-16.761, 3.553, 18.409], [-18.088, 8.112, 18.492], [-18.97, 5.296, 18.437], [-8.11, 9.28, 20.827], [-9.013, 6.445, 20.827], [-9.916, 3.61, 20.827], [-11.205, 8.146, 20.827], [-12.109, 5.311, 20.827], [-13.012, 2.476, 20.827], [-14.301, 7.012, 20.827], [-15.204, 4.177, 20.827], [-16.493, 8.713, 20.827], [-17.396, 5.878, 20.827], [-18.299, 3.043, 20.827], [-19.588, 7.579, 20.827], [-6.821, 4.744, 20.827], [-6.176, 2.476, 23.157], [-7.466, 7.012, 23.157], [-8.369, 4.177, 23.157], [-9.658, 8.713, 23.157], [-10.561, 5.878, 23.157], [-11.464, 3.043, 23.157], [-12.753, 7.579, 23.157], [-13.656, 4.744, 23.157], [-14.945, 9.28, 23.157], [-15.849, 6.445, 23.157], [-16.752, 3.61, 23.157], [-18.041, 8.146, 23.157], [-18.944, 5.311, 23.157]]}, "structure_relaxed_by_DFT": {"cell_angstrom": [[-0.386, 7.371, 0.0], [-13.671, 0.0, 0.0], [0.0, 0.0, 28.657]], "elements": ["O", "O", "O", "O", "O", "O", "O", "O", "Nb", "Nb", "Nb", "Nb", "O", "O", "O", "O", "Nb", "Nb", "Nb", "Nb", "O", "O", "O", "O", "O", "O", "O", "O", "O", "O", "O", "O", "O", "O", "O", "O", "Nb", "Nb", "Nb", "Nb", "O", "O", "O", "O", "Nb", "Nb", "Nb", "Nb", "O", "O", "O", "O", "O", "O", "O", "O", "O", "O", "O", "O", "O", "O", "O", "O", "Nb", "Nb", "Nb", "Nb", "O", "O", "O", "O", "Nb", "Nb", "Nb", "Nb", "O", "O", "O", "O", "O", "O", "O", "O", "Ta", "Ta", "Ta", "Ta", "Ta", "Ta", "Ta", "Ta", "Ta", "Ta", "Ta", "Ta", "Ta", "Ta", "Ta", "Ta", "Ta", "Ta", "Ta", "Ta", "Ta", "Ta", "Ta", "Ta", "Ta", "Ta", "Ta", "Ta", "Ta", "Ta", "Ta", "Ta", "Ta", "Ta", "Ta", "Ta", "Ta", "Ta", "Ta", "Ta", "Ta", "Ta", "Ta", "Ta", "Ta", "Ta", "Ta", "Ta", "Ta", "Ta", "Ta", "Ta"], "positions_angstrom": [[-4.258, 1.034, 5.5], [-11.094, 1.034, 5.5], [-13.674, 7.089, 5.932], [-6.838, 7.089, 5.932], [-6.268, 2.934, 6.226], [-13.104, 2.934, 6.226], [-2.388, 2.813, 6.386], [-9.224, 2.813, 6.386], [-4.377, 2.632, 6.434], [-11.212, 2.632, 6.434], [-4.729, 6.618, 6.453], [-11.564, 6.618, 6.453], [-4.43, 4.895, 5.97], [-11.265, 4.895, 5.97], [-1.076, 5.018, 7.196], [-7.912, 5.018, 7.196], [-0.902, 3.211, 7.415], [-7.738, 3.211, 7.415], [-1.027, 6.946, 7.417], [-7.863, 6.946, 7.417], [-2.923, 7.046, 7.075], [-9.759, 7.046, 7.075], [-5.725, 6.429, 7.998], [-12.56, 6.429, 7.998], [-4.505, 2.026, 8.12], [-11.34, 2.026, 8.12], [-0.257, 1.318, 8.31], [-7.093, 1.318, 8.31], [-6.296, 3.811, 9.027], [-13.131, 3.811, 9.027], [-2.051, 3.158, 9.089], [-8.887, 3.158, 9.089], [-1.093, 6.174, 9.51], [-7.928, 6.174, 9.51], [-3.977, 5.498, 9.834], [-10.812, 5.498, 9.834], [-5.89, 5.501, 9.843], [-12.725, 5.501, 9.843], [-5.727, 1.869, 9.9], [-12.562, 1.869, 9.9], [-5.386, 0.139, 10.266], [-12.221, 0.139, 10.266], [-2.51, 0.739, 10.394], [-9.345, 0.739, 10.394], [-2.554, 6.372, 10.807], [-9.387, 6.34, 10.764], [-2.403, 2.648, 10.781], [-9.262, 2.718, 10.78], [-4.314, 2.643, 10.924], [-11.194, 2.74, 10.928], [-0.297, 2.225, 11.191], [-7.225, 2.093, 11.139], [-5.885, 4.997, 11.758], [-13.128, 5.044, 11.706], [-2.356, 4.472, 11.79], [-8.586, 4.36, 11.578], [-1.229, 6.875, 12.422], [-8.026, 6.803, 12.376], [-3.874, 6.736, 12.455], [-10.414, 5.986, 12.345], [-2.21, 1.946, 12.747], [-9.255, 2.051, 12.783], [-5.619, 1.158, 12.955], [-12.102, 0.493, 12.97], [-0.186, 1.444, 13.104], [-7.484, 1.225, 13.022], [-0.894, 5.017, 13.064], [-7.369, 4.885, 13.14], [-0.472, 3.37, 14.167], [-7.175, 3.176, 14.271], [-4.348, 3.208, 13.83], [-11.248, 4.112, 14.248], [-3.823, 1.251, 13.49], [-11.081, 2.146, 13.761], [-4.507, 5.092, 13.395], [-11.579, 6.279, 13.752], [-6.135, 6.014, 14.358], [-13.478, 5.824, 14.585], [-2.529, 5.165, 14.432], [-8.646, 5.113, 14.796], [-0.889, 0.911, 14.888], [-7.38, 0.48, 14.901], [-4.019, 7.296, 14.97], [-10.332, 7.601, 14.507], [-8.121, 9.516, 16.09], [-9.054, 6.683, 16.074], [-9.919, 3.777, 15.964], [-11.336, 8.26, 16.265], [-12.131, 5.199, 16.222], [-13.226, 2.285, 15.985], [-14.212, 6.899, 16.248], [-15.259, 4.039, 16.011], [-16.565, 8.617, 16.207], [-17.363, 5.691, 16.169], [-18.274, 3.022, 15.867], [-19.601, 7.56, 15.96], [-6.84, 4.767, 15.998], [-6.198, 2.502, 18.365], [-7.47, 7.042, 18.379], [-8.37, 4.205, 18.402], [-9.66, 8.758, 18.397], [-10.555, 5.901, 18.421], [-11.486, 3.042, 18.374], [-12.789, 7.55, 18.508], [-13.708, 4.688, 18.409], [-14.977, 9.232, 18.446], [-15.898, 6.392, 18.431], [-16.786, 3.565, 18.392], [-18.114, 8.113, 18.436], [-18.991, 5.286, 18.408], [-8.133, 9.263, 20.726], [-9.037, 6.428, 20.726], [-9.94, 3.593, 20.726], [-11.229, 8.129, 20.726], [-12.132, 5.294, 20.726], [-13.035, 2.459, 20.726], [-14.324, 6.995, 20.726], [-15.227, 4.16, 20.726], [-16.516, 8.696, 20.726], [-17.42, 5.861, 20.726], [-18.323, 3.026, 20.726], [-19.612, 7.562, 20.726], [-6.844, 4.727, 20.726], [-6.2, 2.459, 23.056], [-7.489, 6.995, 23.056], [-8.392, 4.16, 23.056], [-9.681, 8.696, 23.056], [-10.584, 5.861, 23.056], [-11.487, 3.026, 23.056], [-12.777, 7.562, 23.056], [-13.68, 4.727, 23.056], [-14.969, 9.263, 23.056], [-15.872, 6.428, 23.056], [-16.775, 3.593, 23.056], [-18.064, 8.129, 23.056], [-18.967, 5.294, 23.056]]}, "notes_on_the_results": {"warnings": ["Relaxed from where they part, the two sides would give 2.93 J/m². The work to part is less, since a side lies lower when it's relaxed as it was first made.", "The ceramic itself would cleave for less than the work of adhesion, at 1.97 J/m².", "By PET-MAD's energies of known phases, these two would react, by 0.20 eV an atom. This is their contact before any new phase has grown."]}, "run_times": ["search of a film's placings with PET-MAD (136 atoms): 200 s on 16 vCPUs (AMD EPYC).", "r²SCAN+rVV10 relaxation of a slab, 6 runs (52 to 136 atoms): 55 to 737 s each on 16 vCPUs (AMD EPYC).", "r²SCAN+rVV10 levels of a slab (136 atoms): 102 s on 16 vCPUs (AMD EPYC)."]}